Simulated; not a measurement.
{"formula": "TlCl", "space_group": "Pm-3m", "property": "relaxed structure and ground state", "method": {"name": "r²SCAN", "program": "ABINIT 10.8.3", "in_general": "The crystal is relaxed with density functional theory in ABINIT, a plane-wave PAW code, using r²SCAN, a meta-GGA functional, with spin. DFT starts from a learned potential's guess (PET-MAD or PET-OMat) where that lies near the starting structure, and from the starting structure too where the guess goes far. A few collinear magnetic orders are tried wherever a moment survives, and the relaxation keeps the starting symmetry unless such an order lowers it. All this is at 0 K, for perfectly ordered crystals, without zero-point energy, spin–orbit coupling, a Hubbard U or long-range dispersion forces. ABINIT's PAW files are the JTH set, which was made with PBE.", "caveats": ["Spin–orbit coupling, which is left out, may narrow this gap. In our tests on 202 insulators with thallium, pooled over methods from PBE and r²SCAN to hybrids and G₀W₀, it took 0.15 eV off the gap in the median, and up to 1.0."]}, "values": {"volume_Å3_per_atom": 28.3, "density_g_per_cm3": 7.04, "formation_energy_eV_per_atom": -1.183, "band_gap_eV": 2.53, "least_direct_gap_eV": 2.53, "magnetic_order": "none"}, "structure": {"cell": {"a": 3.839}, "sites": [["Tl", "1a", 0, 0, 0], ["Cl", "1b", 0.5, 0.5, 0.5]], "relaxed_in": "r²SCAN", "starting_structure": "a measured one from the Crystallography Open Database", "before_relaxation": {"space_group": "Pm-3m", "cell": {"a": 3.834}, "sites": [["Tl", "1a", 0, 0, 0], ["Cl", "1b", 0.5, 0.5, 0.5]]}}, "measured": ["Measured at an unlisted temperature: a = 3.834 Å (Wyckoff, Crystal Structures, volume 1, 1963; COD 9008794). That cell is probably in the old kX units, and so may be 0.2% too short. The relaxed volume is 0.4% larger."], "notes_on_the_results": {"notes": ["Relaxed TlCl: space group Pm-3m, 2 atoms in the primitive cell, 28.30 Å³ per atom, 7.04 g/cm³", "Neighbours: Tl has 8 Cl at 3.33 Å [TlCl₈ cube]. Cl has 8 Tl at 3.33 Å. The shortest Tl–Tl distance is 3.84 Å.", "Formation energy: −1.183 eV per atom, from hcp Tl (space group P6_3/mmc) and Cl₂ molecules.", "Magnetism: no moments survive from a start with parallel spins.", "Band gap (r²SCAN): 2.53 eV, direct, at X. Spin–orbit coupling, which is left out, may narrow this gap. In our tests on 202 insulators with thallium, pooled over methods from PBE and r²SCAN to hybrids and G₀W₀, it took 0.15 eV off the gap in the median, and up to 1.0."]}, "run_times": {"this_calculation": ["The learned potential PET-MAD, first guess at the structure, which DFT may not use (2 atoms): 14 s on 4 vCPUs (AMD EPYC).", "ABINIT, r²SCAN single point (2 atoms, 5×5×5 k-mesh, spin-polarised, light settings): 51 s on 16 vCPUs (AMD EPYC).", "The learned potential PET-OMat, finite-difference Hessian to precondition DFT's relaxation, 2 runs (2 atoms): 9 to 11 s each on 4 vCPUs (AMD EPYC).", "ABINIT, r²SCAN relaxation, 2 runs (2 atoms, 3 steps): 85 s (500 k-points) and 90 s (5×5×5 k-mesh) on 16 vCPUs (AMD EPYC).", "ABINIT, r²SCAN single point with band energies (2 atoms, 256 k-points, bands at 89 k-points): 32 s on 16 vCPUs (AMD EPYC).", "Together these used 71 vCPU-minutes."]}}